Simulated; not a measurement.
{"material": "amorphous Al₅₅Ti₃₀Y₁₅ oxide", "nominal_atomic_percent": {"Al": 20.75, "O": 62.26, "Ti": 11.32, "Y": 5.66}, "how_its_cells_were_made": "The learned potential PET-MAD-S 1.6 cooled 6 melts of about 98 atoms (starting temperature 3300 to 3600 K) at 72 to 79 K/ps, with its pressure corrected to DFT's, to 45% of their starting temperature, and then to 300 K in a few ps. VASP, in r²SCAN+rVV10 without spin, then relaxed each glass's atoms and volume at 0 K. Springs kept the hot anions from pairing. So fast a quench leaves more disorder than a real glass has, and the composition may really crystallise or unmix.", "cell": "Number 3 of 6. One cell's values scatter about the glass's.", "atoms_in_the_cell": {"Al": 20, "O": 61, "Ti": 11, "Y": 6}, "structure": {"method": "A learned potential's quench, last relaxed in r²SCAN+rVV10 by our DFT code.", "cubic_cell_side_angstrom": 10.37, "positions_angstrom": {"Al": [[8.77, 1.32, 7.63], [3.13, 5.53, 4.37], [0.45, 5.68, 8.06], [0.61, 8.39, 9.34], [8.45, 8.72, 7.67], [3.92, 4.09, 1.25], [8.12, 2.87, 4.95], [1.87, 5.43, 1.97], [1.93, 2.02, 2.47], [4.26, 0.21, 1.72], [0.22, 7.45, 5.42], [4.05, 0.72, 4.45], [8.4, 9.36, 10.34], [2.97, 4.31, 9.0], [3.13, 7.1, 8.09], [6.23, 2.43, 2.77], [4.17, 1.78, 9.03], [1.79, 0.27, 10.03], [3.29, 8.58, 4.94], [2.47, 9.98, 7.41]], "O": [[2.26, 3.57, 1.74], [4.86, 9.68, 5.32], [3.08, 5.42, 0.26], [7.61, 2.2, 1.72], [7.51, 1.93, 6.45], [10.11, 2.79, 1.29], [0.67, 5.96, 6.34], [5.57, 3.63, 1.67], [9.39, 3.63, 3.68], [1.45, 7.0, 8.71], [3.24, 9.76, 3.47], [5.16, 1.06, 2.98], [5.19, 0.8, 0.12], [6.76, 8.72, 10.08], [0.92, 3.28, 5.78], [8.35, 4.38, 0.26], [0.59, 0.97, 2.94], [3.23, 2.83, 7.73], [4.4, 8.96, 1.13], [8.37, 1.21, 4.06], [4.08, 7.78, 9.4], [6.34, 5.59, 5.86], [9.67, 8.52, 6.41], [2.39, 7.2, 1.96], [1.47, 5.25, 3.81], [0.19, 5.49, 1.39], [5.71, 1.93, 8.17], [7.35, 7.32, 7.58], [8.56, 8.04, 1.35], [1.16, 4.31, 8.91], [9.15, 5.65, 8.44], [9.12, 0.19, 0.98], [8.85, 2.54, 8.87], [1.17, 9.16, 0.42], [2.6, 0.64, 6.04], [5.61, 6.43, 1.12], [6.66, 4.6, 8.41], [9.88, 0.83, 6.35], [7.46, 9.67, 6.12], [3.53, 4.2, 5.42], [2.87, 2.06, 3.98], [8.29, 10.28, 8.59], [6.63, 3.43, 4.16], [5.49, 9.66, 7.84], [7.94, 5.75, 2.38], [1.59, 8.17, 4.66], [1.06, 9.77, 8.39], [6.88, 7.63, 3.9], [3.69, 5.48, 7.87], [3.28, 0.25, 8.94], [9.54, 9.04, 3.73], [4.91, 1.8, 5.69], [9.57, 6.47, 4.34], [1.0, 1.77, 9.62], [8.74, 4.26, 6.02], [4.1, 6.98, 4.76], [2.66, 0.86, 1.25], [3.85, 5.22, 2.76], [9.26, 8.15, 9.28], [3.11, 8.39, 6.87], [4.1, 3.26, 9.99]], "Ti": [[8.48, 7.51, 3.12], [5.17, 9.4, 9.65], [7.74, 5.44, 7.24], [2.55, 2.58, 5.83], [9.22, 4.45, 1.89], [9.03, 10.16, 5.19], [0.01, 4.68, 4.95], [9.24, 1.36, 2.27], [3.96, 7.13, 0.88], [10.3, 3.11, 9.81], [5.99, 0.66, 6.66]], "Y": [[7.63, 6.5, 10.37], [5.96, 7.85, 5.92], [5.19, 3.84, 6.77], [5.99, 5.53, 3.37], [6.79, 2.9, 10.07], [1.28, 9.14, 2.64]]}}, "density": {"method": "The volume that VASP's r²SCAN+rVV10 gave after the learned potential's quench.", "known_error": "It was 4% from the measured density (root mean square) in 45 oxide glasses and dense films.", "g_per_cm3": 3.84}, "thermal_conductivity": {"method": "Calculated by the harmonic theory of Allen and Feldman, in r²SCAN+rVV10 without spin, by our plane-wave PAW DFT code. That relaxed the cell's atoms again at its volume, to 0.003 eV/Å, and found its force constants by perturbation theory, at 500 eV and Γ. They were interpolated to 4×4×4 wavevectors, with the long-ranged forces of the Born charges. A mode's diffusivity sums its couplings to the others by the heat flux, and we gave that sum's delta function a Gaussian's standard deviation of 1.4 meV, which is four spacings of the lower half of the modes. The modes have Bose–Einstein statistics, and the structure is frozen at every temperature. Anharmonicity, the long free paths of sound waves, any electrons' heat and a film's interfaces are left out.", "known_error": "It usually reads low, and it failed its check on films. For about 55 bulk oxide glasses at room temperature, it gave a median 0.8 of the measured value, and 0.65 to 1.1 for eight in ten. About a quarter of those were measured as diffusivities, which we multiplied by our own heat capacities. For 19 oxide and nitride films the median was 0.8 too, but that range was 0.5 to 1.6, and it predicted the changes between one laboratory's films no better than assuming none. In–Zn and In–Ga–Zn oxides read 0.45 to 0.75, and no oxide of Hf or Zr could be checked. Other temperatures are nearly unchecked, and the cold values can be much lower still, as Si₃N₄'s was at 100 K.", "at_300_k_w_per_m_k": 1.22, "along_x_y_and_z_at_300_k_w_per_m_k": [1.09, 1.33, 1.24], "by_temperature_w_per_m_k": {"100 K": 0.506, "150 K": 0.771, "200 K": 0.969, "250 K": 1.11, "300 K": 1.22, "400 K": 1.36, "500 K": 1.43, "600 K": 1.48}}, "dielectric_response": {"method": "Perturbation theory in r²SCAN+rVV10 by our DFT code, on a shifted 2×2×2 mesh, with the ions' part from the harmonic modes at Γ. One soft mode can dominate that part in a cell.", "known_error": "These weren't themselves checked against measurements. In 356 oxide cells both constants were a median 2% above those of a method in VASP, whose static constant erred by about 25% against measured oxides. That one was 1.6 to 1.8 times too high for five of nine films with much La or Zr, and only 0.4 to 0.6 of the four highest measured constants, those of Nb₂O₅, SrTa₂O₆, LaLuO₃ and a bismuth borate.", "electronic_dielectric_constant": 3.79, "static_dielectric_constant": 16.6, "mean_born_charges_e": {"Al": 2.96, "O": -2.18, "Ti": 4.55, "Y": 3.92}}, "run_times": ["r²SCAN+rVV10 relaxation, perturbation theory with a field and Allen–Feldman sums in our DFT code (98 atoms): 441 s on 16 vCPUs (AMD EPYC)."]}